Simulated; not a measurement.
{"formula": "FeCO3", "space_group": "R-3c", "property": "the electronic and static permittivities, Born charges and optical vibrations at Γ", "method": {"name": "the dielectric response, starting from the crystal as relaxed in HSEsol", "program": "our DFT code", "run_in": "HSEsol", "as_run": ["Our DFT code calculated the response to a field and the vibrations at Γ by perturbation theory in HSEsol, for the relaxed crystal, in its magnetic order and averaged over that order's domains. The force constants come from a coarser k-mesh than usual, on which soft polar vibrations come out too soft."], "by_quantity": ["birefringence: HSEsol, of the electrons alone, at long wavelengths; in size", "refractive index: HSEsol, of the electrons alone, at long wavelengths"], "in_general": "Perturbation theory gives the electronic permittivity and, except in most magnets, the Born charges. Where it can't take the ground state's functional, another stands in. Harmonic vibrations give the ions' part. Against measurements, r²SCAN's electronic permittivity was typically 5% off (HSE06's 2%), at worst 31% high or 66% low, and the top frequency 3%. Across 120 crystals, r²SCAN's static permittivity was typically 4% off below 20, and 21% above. Our DFT code gives the electrons' response and force constants. A repeat uses VASP. Our own scripts take slopes where runs give only forces or Berry phases, impose symmetry and sum rules, find the modes, and apply Gonze and Lee's formulas."}, "notes": ["Our DFT code calculated the response to a field and the vibrations at Γ by perturbation theory in HSEsol, for the relaxed crystal, in its magnetic order and averaged over that order's domains. The force constants come from a coarser k-mesh than usual, on which soft polar vibrations come out too soft."], "structure": {"cell": {"a": 4.651, "c": 15.164}, "sites": [["Fe", "6b", 0, 0, 0], ["C", "6a", 0, 0, 0.25], ["O", "18e", 0.2744, 0, 0.25]], "relaxed_in": "HSEsol", "starting_structure": "a measured one from the Crystallography Open Database"}, "values": {"electronic_permittivity": 3.28, "static_permittivity": 7.6, "refractive_index": 1.81, "birefringence": 0.225, "lowest_optical_vibration_at_Γ_in_cm⁻¹": 190, "highest_vibration_at_Γ_without_the_longitudinal_shift_in_cm⁻¹": 1462, "highest_vibration_at_Γ_with_the_longitudinal_shift_in_cm⁻¹": 1629}, "notes_on_the_results": {"notes": ["Electronic permittivity ε∞, with the ions held: 3.54 in the plane of a and b and 2.75 along c, with a mean of 3.28. Well below the gap and above the vibrations, the mean gives a refractive index of 1.810, and the birefringence is 0.225, with the lower index for a field along c.", "Born charges in e, as means over directions: Fe +2.43, C +2.49 (principal values +0.46, +3.51 and +3.51), O −1.64 (principal values −2.70, −1.44 and −0.78).", "Static permittivity, with the ions free and the cell held: 8.20 in the plane of a and b and 6.38 along c, with a mean of 7.59. Of the 4.32 that the ions add to the mean, 1.32 comes from the vibration at 314 cm⁻¹ (kinetic energy 63% O and 31% Fe), 0.92 from that at 192 cm⁻¹ (58% O and 36% Fe) and 0.85 from that at 219 cm⁻¹ (63% Fe and 36% O). The lowest vibration that adds 0.1 or more is at 190 cm⁻¹ (57% Fe and 41% O), and adds 0.35. The polar vibrations' mean frequency, weighted by what each adds and taken over inverse squares, is 251 cm⁻¹.", "Optical vibrations at Γ, without the longitudinal shift, run from 190 to 1462 cm⁻¹, and number 27. The lowest one's kinetic energy is 57% Fe and 41% O, and the highest one's 74% C and 26% O. With the field that a long polar wave brings, the highest frequency in any direction is 1629 cm⁻¹."]}, "run_times": {"this_calculation": ["Our DFT code, HSEsol DFPT Γ-point phonons with their ground state (20 atoms, 18 k-points, spin-polarised): 60 min on 16 vCPUs (AMD EPYC).", "Our DFT code, HSEsol single point (20 atoms, 40 k-points, spin-polarised): 6.4 min on 16 vCPUs (AMD EPYC).", "Our DFT code, HSEsol DFPT permittivity and Born charges with their ground state (20 atoms, 40 k-points, spin-polarised): 20 min on 32 vCPUs (Intel Xeon).", "Together these used 28 vCPU-hours."]}}